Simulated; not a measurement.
{"formula": "Ti2Cr3Si4", "space_group": "P2_1/c", "property": "orbital make-up of the electronic states", "method": {"name": "r²SCAN, with Löwdin's projections of the states", "program": "our DFT code", "known_error": "In our tests on 61 crystals, our DFT code and VASP agreed within 0.05 eV on a centre and 1 point on a share nine times in ten, but another choice of orbitals often changes a share by 10 to 60% of itself, and typically moves a centre by 0.1 eV, or by 0.3 for an early metal's d and 0.7 for a metal's p."}, "notes": ["Our DFT code projects the states on free atoms' orbitals, made orthogonal by Löwdin's method, and our own script averages over energy, so counts and shares are approximate.", "A shell's centre is the mean energy of the middle 80% of its filled states, over all its element's atoms, and its marks are the means around their 10% and 90% points. Its count includes its share of the bonds, so a formally empty shell has one too.", "Energies are from the Fermi level, and states are counted down to −17 eV. A shell may have gaps between its marks, so its centre is a mean and needn't be a level. Weight in a distant band can pull a mark far out, and the centre too.", "Densities of states are of both spins, and are converged to about 5%, except beside narrow peaks and in dips. Those at the Fermi level are averaged over about 0.1 eV, so beside a steep edge they take in its tail.", "The rest of the states lies in shells that aren't named, such as most elements' outer s, or in no orbital, as between the atoms. Most metals' empty p shells aren't projected on, so their neighbours' counts and shares take in part of that weight.", "The remaining notes are on the crystal's structure and ground state.", "r²SCAN puts the magnetic metals Cr, Fe and Co too low in energy beside many of their compounds, so one that has been made can seem unstable, most of all where that element is among its competing phases.", "r²SCAN can give a metal moments that are too large, or that the real one lacks, and can choose the wrong order."], "values": {"filled_shells": {"Ti 3d": {"electrons_per_atom": 3.0, "centre_eV": -2.24, "lower_mark_eV": -5.7, "upper_mark_eV": -0.4}, "Cr 3d": {"electrons_per_atom": 5.4, "centre_eV": -2.2, "lower_mark_eV": -5.2, "upper_mark_eV": -0.5}, "Si 3p": {"electrons_per_atom": 2.9, "centre_eV": -4.04, "lower_mark_eV": -7.5, "upper_mark_eV": -2.0}}, "states_at_the_fermi_level_per_eV_per_atom": 0.38, "mean_states_per_eV_per_atom_in_ranges_from_the_fermi_level": {"−1.5 to 0 eV": 0.65, "−0.3 to 0 eV": 0.48, "0 to 0.3 eV": 0.41, "0 to 1.5 eV": 0.83}, "shares_at_the_fermi_level_percent": {"Cr 3d": 54, "Ti 3d": 33, "Si 3p": 8, "the rest": 4}, "states_at_the_fermi_level_per_eV_per_atom_of_its_element": {"Ti 3d": 0.57, "Cr 3d": 0.62, "Si 3p": 0.068}}, "structure": {"cell": {"a": 6.359, "b": 6.335, "c": 6.272, "beta": 109.67}, "sites": [["Ti", "4e", 0.3097, 0.1686, 0.4398], ["Cr", "2a", 0, 0, 0], ["Cr", "4e", 0.2518, 0.6615, 0.2492], ["Si", "4e", 0, 0.1338, 0.633], ["Si", "4e", 0.4162, 0.5428, 0.6417]], "relaxed_in": "r²SCAN", "starting_structure": "a calculated one from the Alexandria database"}, "ground_state": {"method": "r²SCAN", "program": "our DFT code", "energy_above_hull_meV_per_atom": 19, "magnetic_order": "antiferromagnetic"}, "notes_on_the_results": {"notes": ["Within 1.5 eV of the Fermi level the density of states, per eV and atom and averaged over about 0.1 eV, is highest (1.19) at +1.20 eV. Within 1.5 eV of the Fermi level it is lowest (0.36) at +0.05 eV."]}, "run_times": {"this_property": ["Our DFT code, r²SCAN single point with density of states (36 atoms, 108 k-points, 726-point k-mesh for the density of states, spin-polarised): 3.2 min on 16 vCPUs (AMD EPYC)."]}}